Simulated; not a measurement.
{"formula": "Tl2Pb2Se3", "space_group": "C2/m", "property": "Bader charges", "method": {"name": "r²SCAN+rVV10, with Bader's analysis of the density", "program": "our DFT code", "known_error": "In our tests on over 100 crystals, our DFT code's and VASP's mean charges of an element differed by 0.01 e in the median, and by about 0.3 e at most, in perchlorates, where our DFT code's match a calculation with all the electrons."}, "notes": ["Sites are numbered by element in the order of the structure's list, and are given only where an element's atoms differ by 0.05 e or more.", "A Bader charge is not an oxidation state: in a salt it's usually smaller, and in an alloy it also counts how the atoms share the space.", "Our own script averages the atoms' charges, and gives any maximum of the density on a bond between two like atoms of a non-metal or metalloid to those atoms.", "The values leave out spin–orbit coupling.", "The remaining notes are on the crystal's structure and ground state.", "The ground state's two gaps alone don't show whether spin–orbit coupling has inverted the bands.", "Without spin–orbit coupling, the gap in r²SCAN+rVV10 of a compound of Pb, Bi or Po can be far wider than the real one, as it is in PbTe and Bi₂Te₃.", "With spin–orbit coupling a gap in r²SCAN+rVV10 is usually too narrow, unless the bands are inverted, so it needn't be nearer the real one than the gap without."], "values": {"mean_charges_e": {"Tl": 0.45, "Pb": 0.88, "Se": -0.89}, "charges_of_unlike_sites_e": {"Se1": -0.94, "Se2": -0.86}, "mean_basin_volumes_Å3": {"Tl": 31.6, "Pb": 27.7, "Se": 31.3}}, "structure": {"cell": {"a": 14.459, "b": 4.318, "c": 6.818, "beta": 93.45}, "sites": [["Tl", "4i", 0.109, 0, 0.4049], ["Pb", "4i", 0.3685, 0, 0.1351], ["Se", "2a", 0, 0, 0], ["Se", "4i", 0.2746, 0, 0.7646]], "relaxed_in": "r²SCAN+rVV10", "starting_structure": "a calculated one from the Alexandria database"}, "ground_state": {"method": "r²SCAN+rVV10", "program": "our DFT code", "energy_above_hull_meV_per_atom": 32, "magnetic_order": "none"}, "run_times": {"this_property": ["Our DFT code, r²SCAN+rVV10 single point with Bader charges (7 atoms, 200 k-points): 24 s on 4 vCPUs (AMD EPYC)."]}}